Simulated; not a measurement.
{"formula": "Sr2Ti2O5", "space_group": "P4/mmm", "property": "magnetic moments under pressure", "method": {"name": "r²SCAN+U (U = 1.4 eV on Ti), from cells of slightly less and more volume with the shape and atoms relaxed, at 0 K", "program": "dft", "known_error": "In our tests of r²SCAN on three strongly magnetic metals, the net moment's fall with pressure was within 12% of the measured one in two of them, but three times too small in YFe₂, and in 29 crystals whose d ln m/d ln V was 1 or more, another meta-GGA found no magnetic order in half, and typically differed by a factor of two in the rest."}, "notes": ["The remaining notes are on the crystal's structure and ground state.", "r²SCAN+U can choose the wrong magnetic order, or give one to a crystal that really has none."], "caution": "Some of these results are doubtful; see the notes after them.", "structure": {"cell": {"a": 3.928, "c": 7.649}, "sites": [["Sr", "1a", 0, 0, 0], ["Sr", "1b", 0, 0, 0.5], ["Ti", "2h", 0.5, 0.5, 0.2553], ["O", "1c", 0.5, 0.5, 0], ["O", "4i", 0, 0.5, 0.2691]], "relaxed_in": "r²SCAN+U (U = 1.4 eV on Ti)", "starting_structure": "a calculated one from the Open Quantum Materials Database"}, "values": {"log_moment_slope_with_log_volume": 3.8, "hydrostatic_bulk_modulus_GPa": 130}, "ground_state": {"method": "r²SCAN+U", "program": "dft", "energy_above_hull_meV_per_atom": 78, "magnetic_order": "antiferromagnetic"}, "notes_on_the_results": {"notes": ["With 2% less and more volume (steps of 0.02 in ln V), and the shape and atoms relaxed, in the same magnetic order, the pressure changes by +2.71 and −2.48 GPa, which is a bulk modulus of 130 GPa. Each 1% of volume changes a by 0.20% and c by 0.60%.", "The integral of the spin density's size, which is 0.13 μB per atom, changes by −7.63% when squeezed and by +7.59% when stretched, so d ln m/d ln V is 3.80.", "Its elastic constants didn't settle whether the structure is mechanically stable, and these results are for it with its symmetry kept.", "The remaining notes are on the crystal's structure and ground state.", "Another structure of this formula, one from the Materials Project in space group Cm, lies 15 meV per atom below the crystal.", "The lowest calculated mixture of competing phases rests on the fitted energy of Ti, with which that metal's compounds are usually off by 0.1 eV for each of its atoms, and seldom by over 0.3. Alloys and other metal-rich compounds of Ti are left out in r²SCAN+U, and one of them might lower the mixture.", "The crystal comes out as a metal with its U, which suits insulators: a U favours moments, and an order of charges or orbitals that would open a gap can be missed."]}, "run_times": {"this_property": ["r²SCAN+U relaxation in a fixed cell, 5 runs (18 atoms, 392 k-points, spin-polarised): from 14 s (1 step) to 35 s (4 steps) on 16 vCPUs (AMD EPYC), summing to 2.0 min."]}}